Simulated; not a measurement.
{"film": "amorphous In–Ga oxide (In:Ga = 1:1)", "defect": "one added H", "method": "Plane-wave PAW DFT in VASP 6.6.1, with the potentials In_d, Ga_d_GW, Zn, O and H, at 450 eV, in a periodic amorphous cell of about 72 metal atoms, made self-consistent at the one k-point (¼, ¼, ¼). Each run begins with a rough one in PBEsol, which in a charged cell gives a BRMIX warning, as it starts from neutral atoms. Every run is a single point at a structure that r²SCAN relaxed in our DFT code, in a cell that a learned potential had quenched. A defect's structure is a minimum from a search about one site. It needn't be the lowest there, nor its charge the stable one. The cell has one defect for about 100 O, and a uniform background cancels any charge. Its O are matched to the perfect film's by the least movement, which also names any vacant site, and a distance from the defect is from the nearest of that site and its H. The O K edge is the absorption of X-rays by one O's 1s electron, in the dipole approximation, as the mean of three polarisations. The cell is made self-consistent, without spin, with a whole 1s electron or half of one taken from that O and from the cell, in the meta-GGA r²SCAN or LAK. With that density held, the empty levels are found at four special k-points. A line's energy is its level, plus the cost in total energy of the whole hole in the same functional, plus one constant for each method, which puts crystalline ZnO's highest peak at 537.6 eV, the median of seven published spectra, which span 1.1 eV. Lines are Gaussians, 1 eV wide at half height, and there are no vibrations or excitations of a second electron. Everything is for 528 to 548 eV. The edge is where the cross-section first reaches 0.25 Mb, the mean energy is weighted by it, and a peak is a maximum that stands out by 3% of the highest. An initial-state shift is the depth of r²SCAN's 1s level with no hole, less the mean in the perfect cell. For that, the levels of the half of the atoms that lie furthest from the defect are aligned with the perfect cell's. The O is the hydroxyl's, or at a vacancy the one within 4 Å whose level the vacancy changes most, up or down. It's compared with the O at the same site of the perfect film. A film's spectrum would be the mean over all its O. The initial-state shifts aren't corrected for the charged defect's periodic images or background. In, Ga and Zn count as bonded to O within 2.65, 2.35 and 2.5 Å, and to H within 2.45, 2.2 and 2.25, and H to O within 1.3.", "film's_making": "The film is modelled by 8 cubic, periodic and stoichiometric cells of 180 atoms, with no surface and no hydrogen of their own. A learned potential cooled each from a melt, at 10 K/ps from 1,900 to 700 K, at no pressure. r²SCAN relaxed the cells to zero pressure, though a cube keeps a shear stress of about 1 GPa, and aged them: it put a vacancy (neutral, and +2) or a proton at each O, or a hydride beside each metal atom, relaxed, undid that and relaxed again, and kept any form that was over 0.04 eV lower with no O–O or metal–metal bond. A wider search can still find lower ones. A sputtered or ALD film isn't made so, and its structure may differ.", "known_errors": "At three sites in r²SCAN with a whole hole, a 3×3×3 mesh in place of the four k-points changed the cross-section by 1% on average, and moved the edge and peaks by at most 0.1 eV, though a faint peak can come or go. No larger cell was tried, and no second code has repeated a spectrum.", "lab_check": "Six measured peaks of crystalline β-Ga₂O₃, In₂O₃ and Mg(OH)₂ were compared with our nearest ones. On the scale that we had fixed beforehand, from the highest peaks of ZnO and MgO, r²SCAN's with a whole hole were 1.0 eV off on average, or 30% of the peaks' spacing, which misses our bar of 15%. That matched different peaks of MgO, so after seeing the spectra we set the scale here on ZnO alone. On it the miss is 0.5 eV (15%) with a whole hole in either functional, which is no fresh test. Half a hole does as well on the oxides, but gives no separate first peak in the hydroxide. The heights weren't checked, and we found no measured spectrum of a film like these or of a defect.", "series": "O K edges: added H atoms in amorphous In–Ga oxide (In:Ga = 1:1)", "cell": {"name": "cell 5, site 99", "atoms_with_no_defect": "In36 Ga36 O108", "side_Å": 13.21, "film's_density_g/cm³": 6.02}, "charge": "+1", "hydrogen_is": "a hydroxyl", "atoms_within_4_Å_of_the_defect_or_described_below,_by_their_numbers_in_this_cell,_xyz_in_Å": "H 180: 0.00 0.00 0.00; O 150: 0.88 0.35 0.21; O 167: -2.12 -0.31 -0.01; O 99: 0.69 -2.25 -0.62; Ga 57: 2.23 -1.02 -0.41; O 77: -1.05 2.25 -0.36; In 16: -1.64 0.38 1.98; Ga 53: -2.01 1.03 -1.31; Ga 69: 1.46 0.20 2.23; O 119: -0.02 -0.89 2.61; In 14: 0.90 2.64 0.48; O 123: 0.12 1.71 2.28; O 170: -1.07 0.43 -2.75; O 94: 2.31 0.09 -1.99; Ga 70: 0.76 0.75 -3.04; O 163: 2.92 -0.51 1.30; Ga 67: 0.28 -2.63 -2.41; In 20: -2.77 -2.17 -0.85; Ga 43: 0.19 -3.61 0.54; O 176: 0.57 -1.29 -3.67; O 132: -1.59 -2.52 -2.57; O 148: 2.50 2.93 -0.89; O 143: -1.66 -3.61 0.39", "about_this_form": ["The film doesn't go back once this defect is undone, so its changes include a lasting rearrangement."], "O": "atom 150", "is": "a hydroxyl's O", "neighbours_(and_how_many_O_each_metal_has)": "Ga at 2.03 Å (5 O), Ga at 2.10 Å (5 O), In at 2.31 Å (6 O); H at 0.971 Å", "from_the_defect_Å": 0.97, "in_the_perfect_film": "Ga at 1.82 Å (4 O), Ga at 1.86 Å (4 O), In at 2.15 Å (6 O)", "moved_from_there_Å": 0.76, "initial-state_shift_in_r²SCAN_eV": 0.74, "of_which_the_change_from_the_perfect_film_eV": 0.99, "absorption_in_the_perfect_film": {"cross-section_in_Mb_at_every_0.5_eV_from_528_eV": {"r²SCAN, whole hole": "0.00 0.00 0.00 0.00 0.00 0.00 0.02 0.05 0.13 0.27 0.49 0.74 0.86 0.87 0.81 0.82 0.97 0.97 0.82 0.70 0.63 0.67 0.75 0.73 0.70 0.70 0.67 0.62 0.55 0.45 0.41 0.39 0.36 0.35 0.35 0.34 0.31 0.29 0.29 0.29 0.29", "r²SCAN, half a hole": "0.00 0.00 0.00 0.00 0.00 0.01 0.04 0.08 0.15 0.25 0.40 0.57 0.69 0.72 0.73 0.90 1.05 1.09 1.00 0.83 0.73 0.77 0.81 0.85 0.95 0.96 0.89 0.85 0.70 0.56 0.53 0.50 0.46 0.45 0.46 0.42 0.37 0.35 0.33 0.32 0.35", "LAK, whole hole": "0.00 0.00 0.00 0.00 0.00 0.00 0.02 0.06 0.14 0.28 0.49 0.72 0.85 0.89 0.82 0.83 0.96 0.90 0.75 0.66 0.60 0.63 0.71 0.69 0.67 0.68 0.64 0.59 0.54 0.46 0.41 0.39 0.36 0.34 0.34 0.33 0.30 0.28 0.28 0.28 0.29"}, "peaks_in_eV_(and_Mb)": {"r²SCAN, whole hole": "534.3 (0.87), 536.2 (1.00), 539.1 (0.76)", "r²SCAN, half a hole": "536.4 (1.09), 540.2 (0.98)", "LAK, whole hole": "534.4 (0.89), 536.1 (0.97), 539.1 (0.71)"}, "edge_eV": {"r²SCAN, whole hole": 532.46, "r²SCAN, half a hole": 532.5, "LAK, whole hole": 532.42}, "mean_energy_eV": {"r²SCAN, whole hole": 538.82, "r²SCAN, half a hole": 539.26, "LAK, whole hole": 538.79}}, "absorption_with_the_defect": {"cross-section_in_Mb_at_every_0.5_eV_from_528_eV": {"r²SCAN, whole hole": "0.00 0.00 0.00 0.00 0.00 0.00 0.00 0.00 0.01 0.04 0.10 0.21 0.41 0.67 0.90 1.15 1.48 1.41 1.02 0.72 0.66 0.74 0.75 0.67 0.58 0.54 0.56 0.58 0.65 0.76 0.73 0.58 0.45 0.41 0.43 0.45 0.46 0.45 0.48 0.49 0.48", "r²SCAN, half a hole": "0.00 0.00 0.00 0.00 0.00 0.00 0.00 0.00 0.02 0.05 0.10 0.20 0.34 0.49 0.58 0.61 0.72 0.98 1.17 1.08 1.02 1.05 1.01 0.89 0.75 0.70 0.69 0.67 0.76 0.89 0.90 0.76 0.61 0.57 0.57 0.57 0.54 0.54 0.55 0.56 0.55", "LAK, whole hole": "0.00 0.00 0.00 0.00 0.00 0.00 0.00 0.00 0.01 0.04 0.10 0.21 0.39 0.66 0.94 1.23 1.48 1.36 0.98 0.69 0.61 0.69 0.73 0.66 0.57 0.51 0.53 0.55 0.60 0.71 0.73 0.61 0.47 0.41 0.42 0.43 0.45 0.45 0.48 0.49 0.47"}, "peaks_in_eV_(and_Mb)": {"r²SCAN, whole hole": "536.2 (1.51), 538.8 (0.76), 542.6 (0.77)", "r²SCAN, half a hole": "537.0 (1.17), 542.8 (0.91)", "LAK, whole hole": "536.1 (1.50), 538.9 (0.73), 542.8 (0.74)"}, "edge_eV": {"r²SCAN, whole hole": 533.61, "r²SCAN, half a hole": 533.7, "LAK, whole hole": 533.64}, "mean_energy_eV": {"r²SCAN, whole hole": 539.74, "r²SCAN, half a hole": 540.41, "LAK, whole hole": 539.72}}, "change_from_the_perfect_film_eV": {"edge": {"r²SCAN, whole hole": 1.16, "r²SCAN, half a hole": 1.2, "LAK, whole hole": 1.22}, "mean energy": {"r²SCAN, whole hole": 0.92, "r²SCAN, half a hole": 1.15, "LAK, whole hole": 0.94}}, "run_times": ["r²SCAN ground state, with core levels and field gradients, in VASP, 2 runs (180 to 181 atoms): 792 to 863 s each on 16 vCPUs (AMD EPYC, Intel Xeon).", "r²SCAN single point with a core hole, and its absorption at that density, in VASP, 2 runs (180 to 181 atoms): 3,244 to 3,311 s each on 16 vCPUs (AMD EPYC).", "r²SCAN single point with half a core hole, and its absorption at that density, in VASP, 2 runs (180 to 181 atoms): 1,622 to 1,799 s each on 16 vCPUs (AMD EPYC).", "LAK single point with a core hole, and its absorption at that density, in VASP, 2 runs (180 to 181 atoms): 2,511 to 3,594 s each on 16 vCPUs (AMD EPYC).", "LAK ground state, with core levels and field gradients, in VASP, 2 runs (180 to 181 atoms): 625 to 771 s each on 16 vCPUs (AMD EPYC, Intel Xeon)."]}